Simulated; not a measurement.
{"formula": "YbFe2O4", "space_group": "R-3m", "property": "relaxed structure and ground state", "method": {"name": "B3LYP", "program": "dft", "in_general": "The crystal is relaxed with density functional theory in a plane-wave PAW code, using B3LYP, a hybrid functional that was fitted to molecules, with a fifth of exact exchange, with spin. DFT starts from a learned potential's guess (PET-MAD or PET-OMat) where that lies near the starting structure, and from the starting structure too where the guess goes far. A few collinear magnetic orders are tried wherever a moment survives, and the relaxation keeps the starting symmetry unless such an order lowers it. All this is at 0 K, for perfectly ordered crystals, without zero-point energy, spin–orbit coupling, a Hubbard U or long-range dispersion forces. Here r²SCAN relaxes each crystal first and searches its magnetic orders. B3LYP then relaxes it again on a coarser k-mesh, and its energy is corrected to the usual mesh by the change that r²SCAN shows between the two. In HSE06, where we tested it, that leaves an error of about 2 meV per atom in an insulator, and up to 20 in a metal. Where both functionals give a crystal no moments and a gap of over 0.15 eV, and r²SCAN shows that the coarser mesh displaces its structure, that is corrected in the same way."}, "notes": ["Yb's 4f electrons are in the valence. Functionals often place such levels poorly, and we haven't tested B3LYP on them.", "B3LYP began from r²SCAN's result, and ran on a coarser k-mesh. Its energy is corrected to the usual mesh by the change that r²SCAN shows between the two, which in a metal leaves it uncertain by 5 to 20 meV per atom."], "caution": "Some of these results are doubtful; see the notes after them.", "values": {"volume_Å3_per_atom": 12.51, "density_g_per_cm3": 6.61, "formation_energy_eV_per_atom": -2.336, "band_gap_eV": 0.0, "magnetic_order": "ferrimagnetic", "net_spin_moment_μB_per_formula_unit": 0.1, "largest_atomic_spin_moment_μB": 3.67}, "structure": {"cell": {"a": 3.479, "c": 25.07}, "sites": [["Yb", "3a", 0, 0, 0], ["Fe", "6c", 0, 0, 0.2128], ["O", "6c", 0, 0, 0.1279], ["O", "6c", 0, 0, 0.2918]], "relaxed_in": "B3LYP", "starting_structure": "a measured one from the Crystallography Open Database", "before_relaxation": {"space_group": "R-3m", "cell": {"a": 3.455, "c": 25.054}, "sites": [["Yb", "3a", 0, 0, 0], ["Fe", "6c", 0, 0, 0.215], ["O", "6c", 0, 0, 0.1292], ["O", "6c", 0, 0, 0.2925]]}}, "measured": ["Measured at an unlisted temperature: a = 3.455 Å and c = 25.054 Å (Kato et al., Zeitschrift für Kristallographie, 1975; COD 9008251). The relaxed volume is 1.5% larger. In the measured cell, the relaxed fractional coordinates put every atom within 0.06 Å of its measured place."], "notes_on_the_results": {"notes": ["Relaxed YbFe₂O₄: space group R-3m, 7 atoms in the primitive cell, 12.51 Å³ per atom, 6.61 g/cm³", "Neighbours: Yb has 6 O at 2.26 Å [YbO₆ octahedron, angles 80 to 100°]. Fe has 5 O (1 at 1.98, 3 at 2.02 and 1 at 2.13 Å) [FeO₅ trigonal bipyramid]. O1 has 4 Fe (3 at 2.02 and 1 at 2.13 Å). O2 has 1 Fe at 1.98 Å and 3 Yb at 2.26 Å. The shortest Fe–Fe distance is 3.06 Å, Yb–Yb 3.48 Å and Yb–Fe 3.63 Å.", "Formation energy: −2.336 eV per atom, from fcc Yb (space group Fm-3m), ferromagnetic bcc Fe (space group Im-3m) and O₂ molecules.", "Magnetism: undecided, since the runs disagree on how the lowest states rank. One has opposed spins and no net moment, and the results here are for another, which is ferrimagnetic, with a net moment of 0.10 μB per formula unit (μ₀M = 0.013 T). That doubt is from r²SCAN's search. Fe spins are opposed in 1/3 of the Fe–Fe pairs at 3.06 Å and in 2/3 at 3.48 Å. Yb spins are opposed in 2/3 of the Yb–Yb pairs at 3.48 Å. The moments within atomic spheres, whose radii are about 0.4 of each atom's shortest bond and so grow with it, are Yb ±0.97; Fe 3.67 and −3.61; O1 0.17 and −0.13; O2 ±0.10 μB. This order is the lowest that a search in r²SCAN found from 17 collinear starts. In r²SCAN itself, the best order with opposed spins lies 35 meV per Yb or Fe atom below parallel spins.", "This order strains the crystal by up to 0.7% and shifts atoms by up to 0.08 Å, which is averaged out in the structure above. Before that averaging, half of Fe has 5 O at 1.98 to 2.14 Å and half has 5 O (1 at 1.98, 3 at 2.03 and 1 at 2.12 Å).", "r²SCAN had relaxed the crystal to 12.18 Å³ per atom.", "Band gap (B3LYP): none, so it is a metal. The run keeps the crystal's symmetry, so it would miss a gap that needs orbitals or charges to order."]}, "run_times": {"this_calculation": ["r²SCAN single point, 17 runs: from 5 s (7 atoms, 338 k-points, light settings) to 28 min (14 atoms, 100 k-points, spin-polarised) on 4 vCPUs, summing to 52 min.", "r²SCAN single point, 8 runs (spin-polarised): from 38 s to 9.9 min (both of those: 14 atoms, 196 k-points, light settings) on 16 vCPUs, summing to 19 min.", "r²SCAN single point, 4 runs (14 atoms, spin-polarised): from 97 s (540 k-points) to 20 min (588 k-points) on 32 vCPUs, summing to 38 min.", "r²SCAN relaxation, 4 runs (spin-polarised): from 42 s (7 atoms, 578 k-points, 7 steps) to 22 min (14 atoms, 240 k-points, 8 steps) on 16 vCPUs (AMD EPYC), summing to 59 min.", "r²SCAN relaxation (14 atoms, 588 k-points, spin-polarised, 9 steps): 15 min on 32 vCPUs (AMD EPYC).", "r²SCAN relaxation, with its SCF unconverged, 4 runs (14 atoms, spin-polarised): from 92 s (240 k-points) to 2.5 min (588 k-points) on 16 vCPUs (AMD EPYC), summing to 7.4 min.", "r²SCAN+U single point, 14 runs: from 10 s (7 atoms, 338 k-points, light settings) to 10 min (14 atoms, 36 k-points, spin-polarised, light settings) on 4 vCPUs, summing to 40 min.", "r²SCAN+U single point, 7 runs (14 atoms, spin-polarised, light settings): from 55 s to 8.7 min (both of those: 196 k-points) on 16 vCPUs, summing to 28 min.", "r²SCAN+U single point (14 atoms, 588 k-points, spin-polarised): 12 min on 32 vCPUs (Intel Xeon).", "r²SCAN+U search for the lowest filling of the orbitals, 2 runs (spin-polarised, light settings): 60 s (7 atoms, 49 k-points) and 3.3 min (14 atoms, 18 k-points) on 4 vCPUs.", "r²SCAN+U single point, with its SCF unconverged (14 atoms, 588 k-points, spin-polarised): 7.1 min on 16 vCPUs (AMD EPYC).", "B3LYP single point, 4 runs (spin-polarised): from 4.8 min (7 atoms, 200 k-points) to 21 min (14 atoms, 100 k-points) on 16 vCPUs (AMD EPYC), summing to 46 min.", "PBEsol+U single point, 4 runs (spin-polarised): from 28 s (7 atoms, 49 k-points) to 2.9 min (14 atoms, 25 k-points) on 4 vCPUs (Intel Xeon), summing to 6.1 min.", "PBEsol+U search for the lowest filling of the orbitals, 2 runs (spin-polarised, light settings): 3.3 min (7 atoms, 49 k-points) and 4.5 min (14 atoms, 25 k-points) on 4 vCPUs (Intel Xeon).", "B3LYP relaxation, 2 runs (spin-polarised, 7 steps): 14 min (7 atoms, 200 k-points) and 64 min (14 atoms, 100 k-points) on 16 vCPUs.", "Together these used 107 vCPU-hours."]}}